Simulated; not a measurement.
{"formula": "Rb2SmTmS4", "space_group": "P2/m", "property": "band gap", "method": {"name": "HSE06, without phonons or spin–orbit coupling", "program": "our DFT code", "known_error": "In our tests on six semiconductors with 4f electrons in the core, HSE06's gap was narrower than the measured one, mostly an edge of absorption, by 0.35 eV on average and by up to 0.6."}, "notes": ["Real 4f levels can lie within the gap, and absorb light below it.", "Coordinates of k are in the reciprocal axes of the conventional cell.", "The remaining notes are on the crystal's structure and ground state.", "Sm and Tm are calculated as trivalent, with their 4f electrons held in the core, so those moments and levels are left out. Their PAW files are pslibrary's, regenerated with an added f projector that was set by agreement with VASP.", "Sm's empty 4f level may really lie below the conduction band, and narrow the gap. Tm's empty 4f level may really lie below the conduction band, and narrow the gap."], "structure": {"cell": {"a": 7.027, "b": 4.054, "c": 7.965, "beta": 107.08}, "sites": [["Rb", "1a", 0, 0, 0], ["Rb", "1e", 0.5, 0.5, 0], ["Sm", "1f", 0, 0.5, 0.5], ["Tm", "1g", 0.5, 0, 0.5], ["S", "2m", 0.2402, 0, 0.696], ["S", "2n", 0.2769, 0.5, 0.3074]], "relaxed_in": "r²SCAN+rVV10", "starting_structure": "a calculated one from the Alexandria database"}, "values": {"band_gap_eV": 3.15, "gap_type": "direct", "valence_top_at": "Γ", "conduction_bottom_at": "Γ", "least_direct_gap_eV": 3.15}, "ground_state": {"method": "r²SCAN+rVV10", "program": "our DFT code", "energy_above_hull_meV_per_atom": 5, "band_gap_eV": 2.56, "magnetic_order_without_4f_moments": "none"}, "notes_on_the_results": {"notes": ["The conduction bands are as low at the zone-boundary point k = (0.5, 0.5, −0.5), to within 0.01 eV."]}, "run_times": {"this_property": ["Our DFT code, HSE06 single point with band energies (8 atoms, 50 k-points, bands at 5 k-points): 92 s on 16 vCPUs (Intel Xeon)."]}}